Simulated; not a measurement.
{"material": "A free film of rutile (P4₂/mnm) TiO2 with (101) faces, 6 layers of cations thick, in a 2×1 cell, at its crystal's own lattice, with 2 × (O added as a peroxide) on each face of the cell", "series": ["A free film of rutile (P4₂/mnm) TiO2 with (101) faces, 6 layers of cations thick, in a 2×1 cell, at its crystal's own lattice, with both faces ended alike. What changes is the ending.", "A free film of a compound in the phase rutile (P4₂/mnm) with (101) faces, 6 layers of cations thick, in a 2×1 cell, at its crystal's own lattice, with 2 × (O added as a peroxide) on each face of the cell. What changes is the compound."], "method": "Plane-wave PAW DFT in VASP 6.6.1, with static nuclei and a 600 eV cutoff, on a neutral periodic film of Ti24O52 with 14 Å of vacuum and a dipole correction. It was cut from the crystal's r²SCAN+rVV10 structure (indexed on a cell of 4.584, 4.584 and 2.951 Å at 90.0°, 90.0° and 90.0°), with a face of 9.168 × 5.451 Å at 90.0°. Energies are on a 1×2 k-mesh that is shifted off Γ. Levels are on a 2×2 one with Γ, which can miss a band's edge, and so are HSE06's energies, as differences from r²SCAN+rVV10's. One-shot HSE06 is HSE06's energy and levels on r²SCAN+rVV10's orbitals, without self-consistency. There is no vibrational energy, substrate or electrode. The learned potential PET-MAD, with an electrostatic term of ours, relaxed 399 arrangements of a face on 1 cut of the crystal, with the inside held, and then 37 whole films. It also relaxed 3 starts made from the forms that like films take at another thickness or strain, in a smaller cell or in a like compound. With steps from PET-MAD, r²SCAN+rVV10 relaxed 2 structures, and this is the lowest that keeps the phase. The others ended +0.29 eV from it. No larger cell was searched, and no other phase unless this film or a like one fell into it. Its cations were cut only as they can be in the face's smallest cell. Every atom was free, with no symmetry. The other functionals' values are single points on that structure and on its crystal's. By our own marks, a film keeps its phase if at most a twentieth of its middle layers' bonds break, as few are new, and as vectors they lie within 0.35 Å of the crystal's on average. A bond that moves by over 1.2 Å counts as broken.", "known_errors": ["We have no measured energy for this sort of ending.", "The crystals' ionisation energies in HSE06, one-shot or self-consistent, against 9 from photoemission on oxides and GaN: 7% off on average (our mark is 10%), and 3 are too large in size; the changes between them are 71% off (mark 50%), and 24 of 27 go the right way. This missed our marks.", "A search with twice the effort, from another seed, found a lower form, by over 0.02 J/m², in 3 of 34 films with an ending or moved ions that keep their phase. The largest gain was 0.09 J/m², or 8% of their mean surface energy.", "The records give the forms so found, but a film with no such start may have missed as much.", "In PBEsol, Quantum ESPRESSO's energies for each area differ from VASP's by 1.1% on average, in 82 of our bare films.", "On average over the 83 of our bare TiO2 films that had both, one-shot HSE06 differs from self-consistent HSE06 by 1.2% in the energy for each area, -0.04 eV (-0.4%) in the ionisation energy and +0.40 eV (+10.1%) in the gap.", "All these functionals put the anatase, brookite and α-PbO₂-type crystals under rutile, but calorimetry has the first two 27 and 7 meV per cation over it (Ranade et al., 2002), so comparisons of TiO2's phases are biased against rutile."], "thickness_at_the_crystal's_density_nm": 1.49, "r²SCAN+rVV10_phase": "Of the 72 bonds that its middle has as cut, it has broken 0, and it has made 0 new. As vectors they lie 0.08 Å from the crystal's. The coordination there is 5.9. So it keeps its phase.", "energies": {"about": "The film's energy over that of its crystal and the gases, for the area of its two faces, so it's their mean. The cell takes up 2 O2, as free molecules at 0 K.", "surface_energy_J_per_m2": {"r²SCAN+rVV10": 1.594, "r²SCAN": 1.438, "PBEsol": 1.212, "LDA": 1.258, "one-shot HSE06": 1.453, "spread_as_percent_of_the_main_value": 24}, "the_compound's_usual_phase": "rutile (P4₂/mnm)", "the_film's_energy_over_that_phase's_crystal_and_the_gases_meV_per_cation": {"r²SCAN+rVV10": 414.2, "r²SCAN": 373.8, "PBEsol": 315.0, "LDA": 327.0, "one-shot HSE06": 377.6}, "coverage": "4.00 × (O added as a peroxide) per nm²", "energy_of_the_change_from_the_bare_film_eV": {"for": "each (O added as a peroxide)", "r²SCAN+rVV10": 0.204, "r²SCAN": 0.311, "PBEsol": 0.13, "LDA": -0.165, "one-shot HSE06": 0.544, "methods_agree_on_the_sign": "no"}}, "r²SCAN+rVV10_stress": {"about": "The film's stress beyond its crystal's, as the mean of its two faces. It's positive where a face would shrink, and x is along the cell's first axis.", "surface_stress_N_per_m": {"xx": 2.88, "yy": 2.41, "xy": -0.13}}, "levels_eV": {"the_top's_vacuum_over_the_bottom's": {"r²SCAN+rVV10": 0.0, "r²SCAN": 0.0, "PBEsol": 0.0, "LDA": 0.0}, "about_the_edges": "Against the vacuum beside each face. The film's own edges are its last filled and first empty levels, wherever in the film they lie. The crystal's edges are those of the bulk, placed by the mean potential at the middle layers' cations, so they leave out surface states and confinement.", "the_film's_own_edges": {"r²SCAN+rVV10": {"top": {"ionisation_energy": 7.2, "electron_affinity": 5.04}, "bottom": {"ionisation_energy": 7.21, "electron_affinity": 5.04}, "gap": 2.17}, "one-shot HSE06": {"top": {"ionisation_energy": 8.01, "electron_affinity": 4.13}, "bottom": {"ionisation_energy": 8.01, "electron_affinity": 4.14}, "gap": 3.88}}, "the_crystal's_edges": {"r²SCAN+rVV10": {"top": {"ionisation_energy": 7.37, "electron_affinity": 5.17}, "bottom": {"ionisation_energy": 7.37, "electron_affinity": 5.17}, "gap": 2.2}, "one-shot HSE06": {"top": {"ionisation_energy": 8.06, "electron_affinity": 4.25}, "bottom": {"ionisation_energy": 8.06, "electron_affinity": 4.26}, "gap": 3.81}}, "change_in_the_crystal's_ionisation_energy_from_the_bare_film_as_the_faces'_mean": {"r²SCAN+rVV10": 0.48, "one-shot HSE06": 0.48, "methods_agree_on_the_sign": "yes"}}, "r²SCAN+rVV10_structure": {"about": "Coordinations are Hoppe's effective ones, with their weighted bond lengths. An anion's charge is Bader's, with its hydrogens'. A face's anions are those down to 1.2 Å under its outer layer of cations.", "space_group_within_0.05_A": "P-1", "its_cut_leaves_two_like_faces": true, "the_crystal": {"coordination": 6.0, "bond_A": 1.954, "bader_charge_e": 2.37, "anions": ["8 O on 3 cations at 1.95 Å, -1.18 e"]}, "layers_of_cations_from_the_top": {"coordination": [5.3, 5.7, 5.9, 5.9, 5.7, 5.3], "bond_A": [1.954, 1.942, 1.952, 1.952, 1.942, 1.954], "bader_charge_e": [2.29, 2.35, 2.37, 2.37, 2.35, 2.29]}, "spacings_between_them_A": [2.474, 2.497, 2.468, 2.497, 2.474], "their_changes_from_the_crystal's_percent": [-0.3, 0.6, -0.5, 0.6, -0.3], "each_face's_anions_and_any_foreign_ones_inside": {"top": ["2 O on 2 cations at 1.84 Å, -1.07 e", "4 O on 3 cations at 1.98 Å, -1.19 e", "4 O of a peroxide on 2 cations at 2.09 Å, -0.59 e"], "bottom": ["2 O on 2 cations at 1.84 Å, -1.07 e", "4 O on 3 cations at 1.98 Å, -1.19 e", "4 O of a peroxide on 2 cations at 2.09 Å, -0.59 e"]}, "cell_A": [[9.168, 0.0, 0.0], [0.0, 5.451, 0.0], [0.0, 0.0, 29.0]], "fractional_positions": {"O": "0.3035 0.7143 0.7583; 0.4460 0.2146 0.7583; 0.1234 0.1929 0.7402; 0.6260 0.6931 0.7401; 0.1626 0.7003 0.7357; 0.5869 0.2003 0.7356; 0.9059 0.6550 0.6940; 0.8438 0.1545 0.6939; 0.4028 0.6143 0.6822; 0.3465 0.1143 0.6822; 0.5970 0.9207 0.6567; 0.1521 0.4213 0.6567; 0.0916 0.9321 0.6520; 0.6588 0.4327 0.6519; 0.8447 0.8445 0.6043; 0.9054 0.3442 0.6038; 0.4013 0.3595 0.6006; 0.3486 0.8589 0.6004; 0.6526 0.1265 0.5710; 0.0974 0.6261 0.5710; 0.5994 0.6274 0.5671; 0.1507 0.1268 0.5670; 0.8511 0.5612 0.5171; 0.9020 0.0596 0.5171; 0.4010 0.0587 0.5164; 0.3460 0.5568 0.5162; 0.6542 0.8364 0.4838; 0.5992 0.3345 0.4836; 0.0982 0.3336 0.4829; 0.1491 0.8320 0.4829; 0.8495 0.2666 0.4330; 0.4008 0.7659 0.4329; 0.9027 0.7672 0.4290; 0.3477 0.2668 0.4290; 0.6515 0.5343 0.3996; 0.5990 0.0337 0.3994; 0.0948 0.0489 0.3962; 0.1555 0.5486 0.3957; 0.3415 0.9607 0.3481; 0.9085 0.4612 0.3480; 0.8481 0.9721 0.3433; 0.4032 0.4726 0.3433; 0.6537 0.2789 0.3178; 0.5975 0.7790 0.3178; 0.1564 0.2388 0.3061; 0.0943 0.7383 0.3060; 0.4133 0.1931 0.2644; 0.8377 0.6930 0.2643; 0.3743 0.7003 0.2599; 0.8768 0.2004 0.2598; 0.5542 0.1788 0.2417; 0.6967 0.6790 0.2417", "Ti": "0.4782 0.9036 0.7196; 0.2712 0.4034 0.7195; 0.0170 0.9693 0.7084; 0.7331 0.4694 0.7083; 0.7473 0.1111 0.6310; 0.0018 0.6153 0.6307; 0.4946 0.6595 0.6265; 0.2552 0.1629 0.6264; 0.9971 0.3430 0.5435; 0.2455 0.8447 0.5427; 0.7504 0.8494 0.5423; 0.5056 0.3494 0.5418; 0.4947 0.0438 0.4582; 0.2498 0.5438 0.4577; 0.7547 0.5486 0.4573; 0.0031 0.0502 0.4565; 0.7450 0.2304 0.3736; 0.5056 0.7338 0.3735; 0.9984 0.7779 0.3693; 0.2529 0.2822 0.3690; 0.2672 0.9239 0.2917; 0.9832 0.4240 0.2916; 0.7290 0.9898 0.2805; 0.5220 0.4897 0.2804"}}, "notes_on_the_results": {"doubts": ["A triplet of the film was tried, and didn't converge."]}, "run_times": ["a crystal's r²SCAN+rVV10 relaxation in VASP, with steps from PET-MAD (6 atoms): 218 s on 8 vCPUs (AMD EPYC).", "a search of the faces with the learned potential PET-MAD, 5 runs (36 to 76 atoms): 163 to 365 s each on 16 vCPUs (AMD EPYC, Intel Xeon).", "a film's r²SCAN+rVV10 relaxation in VASP, with steps from PET-MAD, 6 runs (36 to 76 atoms): 621 to 2,187 s each on 16 vCPUs (AMD EPYC, Intel Xeon).", "relaxations with the learned potential PET-MAD, 3 runs (36 to 76 atoms): 23 to 46 s each on 8 vCPUs (AMD EPYC, Intel Xeon).", "a film's single points in VASP, in r²SCAN+rVV10, r²SCAN, PBEsol and the LDA, with Bader's charges by critic2, 2 runs (36 to 76 atoms): 928 to 2,578 s each on 16 vCPUs (AMD EPYC, Intel Xeon).", "a film's single point in VASP, as a triplet, with no result: 5,814 s on 16 vCPUs (AMD EPYC).", "a film's one-shot HSE06 single point in VASP, after one in r²SCAN+rVV10 (76 atoms): 2,836 s on 32 vCPUs (Intel Xeon).", "a crystal's single points in VASP, in r²SCAN+rVV10, r²SCAN, PBEsol and the LDA, with Bader's charges by critic2, 3 runs (6 to 12 atoms): 161 to 269 s each on 8 vCPUs (AMD EPYC).", "a crystal's one-shot HSE06 single point in VASP, after one in r²SCAN+rVV10, 3 runs (6 to 12 atoms): 209 to 368 s each on 8 vCPUs (AMD EPYC).", "a film's one-shot HSE06 single point in VASP, after one in r²SCAN+rVV10 (36 atoms): 725 s on 16 vCPUs (AMD EPYC).", "a film's HSE06 single point in VASP, after one in r²SCAN+rVV10 (36 atoms): 5,758 s on 32 vCPUs (Intel Xeon).", "a crystal's HSE06 single point in VASP, after one in r²SCAN+rVV10 (6 atoms): 2,402 s on 16 vCPUs (AMD EPYC).", "a molecule's r²SCAN+rVV10 relaxation in VASP, with steps from PET-MAD, and its single points in the other functionals (2 atoms): 832 s on 16 vCPUs (AMD EPYC)."]}